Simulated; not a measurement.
{"formula": "SrZnSbBr", "space_group": "R-3m", "property": "orbital make-up of the electronic states", "method": {"name": "r²SCAN+rVV10, with Löwdin's projections of the states", "program": "our DFT code", "known_error": "In our tests on 61 crystals, our DFT code and VASP agreed within 0.05 eV on a centre and 1 point on a share nine times in ten, but another choice of orbitals often changes a share by 10 to 60% of itself, and typically moves a centre by 0.1 eV, or by 0.3 for an early metal's d and 0.7 for a metal's p."}, "notes": ["Our DFT code projects the states on free atoms' orbitals, made orthogonal by Löwdin's method, and our own script averages over energy, so counts and shares are approximate.", "A shell's centre is the mean energy of the middle 80% of its filled states, over all its element's atoms, and its marks are the means around their 10% and 90% points. Its count includes its share of the bonds, so a formally empty shell has one too.", "In our tests against measurement (in arXiv:1505.05245 and arXiv:2007.11150), r²SCAN put the d states of Zn and Cd 1.6 to 3.2 eV too high.", "Energies are from the valence-band top, and states are counted down to −17 eV. A shell may have gaps between its marks, so its centre is a mean and needn't be a level. Weight in a distant band can pull a mark far out, and the centre too.", "The shares of the highest filled and the lowest empty state are means over any states that are degenerate with them. Those within 0.3 eV can differ, since a flatter band nearby can outweigh that state.", "The empty d shell of Sr is projected on for the shares, and not for the counts.", "The d shell of Sr is wide enough to take in part of the neighbours' states, so its weight in the filled states can be too high.", "These states are calculated without spin–orbit coupling, which would split Br 4p and Sb 5p, and could mix or swap the make-up of the band edges.", "The remaining notes are on the crystal's structure and ground state.", "The ground state's two gaps alone don't show whether spin–orbit coupling has inverted the bands.", "With spin–orbit coupling a gap in r²SCAN+rVV10 is usually too narrow, unless the bands are inverted, so it needn't be nearer the real one than the gap without."], "caution": "Some of these results are doubtful; see the notes after them.", "structure": {"cell": {"a": 4.502, "c": 41.203}, "sites": [["Sr", "6c", 0, 0, 0.0936], ["Zn", "6c", 0, 0, 0.3086], ["Sb", "6c", 0, 0, 0.3761], ["Br", "6c", 0, 0, 0.2018]], "relaxed_in": "r²SCAN+rVV10", "starting_structure": "a calculated one from the Alexandria database"}, "values": {"filled_shells": {"Zn 3d": {"electrons_per_atom": 10.0, "centre_eV": -7.36, "lower_mark_eV": -7.5, "upper_mark_eV": -7.1}, "Sb 5s": {"electrons_per_atom": 1.8, "centre_eV": -9.33, "lower_mark_eV": -10.3, "upper_mark_eV": -5.3}, "Sb 5p": {"electrons_per_atom": 4.8, "centre_eV": -2.35, "lower_mark_eV": -5.0, "upper_mark_eV": -0.8}, "Br 4p": {"electrons_per_atom": 5.7, "centre_eV": -3.98, "lower_mark_eV": -4.6, "upper_mark_eV": -3.4}}, "shares_within_0.3_eV_of_the_valence_band_top_percent": {"Sb 5p": 81, "Sr 4d": 11, "Zn 3d": 3, "Br 4p": 2, "the rest": 3}, "shares_within_0.3_eV_of_the_conduction_band_bottom_percent": {"Sb 5s": 14, "Sb 5p": 8, "Sr 4d": 4, "Zn 3d": 1, "the rest": 73}, "shares_of_the_highest_filled_state_percent": {"Sb 5p": 83, "Sr 4d": 10, "Zn 3d": 3, "Br 4p": 2, "the rest": 2}, "shares_of_the_lowest_empty_state_percent": {"Sb 5s": 16, "Sr 4d": 3, "Sb 5p": 1, "the rest": 80}}, "ground_state": {"method": "r²SCAN+rVV10", "program": "our DFT code", "energy_above_hull_meV_per_atom": 28, "magnetic_order": "none"}, "notes_on_the_results": {"notes": ["The rest of the states lies in shells that aren't named, such as most elements' outer s, or in no orbital, as between the atoms. At the conduction-band bottom it is so large that the named shells are a poor description. Most metals' empty p shells aren't projected on, so their neighbours' counts and shares take in part of that weight.", "The remaining notes are on the crystal's structure and ground state.", "In r²SCAN+rVV10, a gap as narrow as this crystal's is often half the real one, or less."]}, "run_times": {"this_property": ["Our DFT code, r²SCAN+rVV10 single point with density of states, 2 runs (8 atoms, 8×8×8 k-mesh, 14×14×14 k-mesh for the density of states): 34 to 40 s each on 16 vCPUs (Intel Xeon).", "Of these, the runs added for the analysis of the shells (methods run: r²SCAN+rVV10) used 9.1 vCPU-minutes.", "Of these, the runs added for the analysis of the band edges (methods run: r²SCAN+rVV10) used 11 vCPU-minutes.", "A calculation may also rest on runs that weren't added for it."]}}